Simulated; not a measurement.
{"formula": "La2PdZn3Ga4", "space_group": "P-4m2", "property": "optical response and colour of a metal", "method": {"name": "r²SCAN", "program": "dft", "known_error": "In our tests on 21 metals, its reflectance near 633 nm missed the measured one by 4 percentage points in the median, but by 19 to 28 in copper, TiN and AuAl₂, and in an earlier test by 38 in VN."}, "notes": ["The spectrum is that of independent particles, without local fields or spin–orbit coupling. The free electrons' damping isn't calculated, but taken as 0.1 eV. The transitions between bands are smeared by 0.1 eV, and their lifetimes, which would smooth peaks and dips, are left out.", "A reflectance is a flat surface's at normal incidence, and the colour is that of its mirror reflection in daylight. They and ε are means over polarisations. The film is free-standing and has that mean ε, and the sunlight is AM1.5G. The sphere is far smaller than the wavelength, and a value for a range is a mean over photon energy.", "r²SCAN misplaces the f levels of La, so the transitions from or to them are unreliable.", "The lowest plasmon is taken as the first energy at which ε₁ rises through zero with an ε₂ under 2, or under 5 if that zero is sharp. The strongest peak of energy loss can lie far higher. Over 8 eV ε₁ often grazes zero, so the plasmon can be many eV wide, and another zero could have counted. Its energy hasn't been tested against measurement."], "values": {"unscreened_plasma_energy_of_free_electrons_eV": 4.63, "least_unscreened_plasma_energy_over_polarisations_eV": 4.21, "polarisation_of_plasmon_and_onset": "across c", "lowest_plasmon_eV": 13.18, "interband_onset_eV": null, "reflectance_percent": {"450 nm": 54, "550 nm": 58, "633 nm": 60, "650 nm": 60}, "permittivity_at_633_nm": {"ε1": -6.1, "ε2": 23}, "interband_ε2": {"0.5 eV": 74, "0.75 eV": 38, "1 eV": 30, "1.25 eV": 21, "1.5 eV": 28, "2 eV": 22, "3 eV": 11, "5 eV": 8.7}, "plasmonic_quality_−ε1/ε2_at_633_nm": 0.27, "colour_CIELAB": {"L*": 81, "a*": 0, "b*": 4, "C*": 4}, "sunlight_absorbed_by_an_opaque_piece_percent": 38, "daylight_through_a_10_nm_film_percent": 23, "width_of_hyperbolic_range_eV": 0.0, "absorption_of_a_small_sphere_in_water_um2_per_um3": {"400 to 700 nm": 17, "700 to 1350 nm": 5.5}, "mean_interband_ε2_from_800_to_2500_nm": 33}, "structure": {"cell": {"a": 4.318, "c": 10.476}, "sites": [["La", "2g", 0, 0.5, 0.2491], ["Pd", "1a", 0, 0, 0], ["Zn", "1b", 0.5, 0.5, 0], ["Zn", "2g", 0, 0.5, 0.6334], ["Ga", "1c", 0.5, 0.5, 0.5], ["Ga", "1d", 0, 0, 0.5], ["Ga", "2g", 0, 0.5, 0.8719]], "relaxed_in": "r²SCAN", "starting_structure": "a calculated one from the Alexandria database"}, "ground_state": {"method": "r²SCAN", "program": "dft", "energy_above_hull_meV_per_atom": 32, "magnetic_order": "none"}, "notes_on_the_results": {"notes": ["The free electrons' plasma energy is 4.63 eV (4.8 across c and 4.2 along c). The plasmon is given for light polarised across c, where the crystal conducts best. That polarisation's ε₁ first rises through zero at 1.25 eV, but with an ε₂ of 24 that is too damped to count as a plasmon. The lowest zero that is sharp, or has little loss, is the plasmon at 13.18 eV.", "For light polarised across c, the ε₂ of the transitions between bands is already over 1 at 0.3 eV, the lowest energy that is looked at, so no onset is given. A clear window, in which it stays under 1 just above the plasmon, is looked for only where the plasmon lies under 5 eV.", "At 633 nm, by axis, ε is −8.7 + 27i across c and −1.1 + 14i along c. Depending on the polarisation, it reflects 65% across c and 50% along c, a contrast of 15 points.", "The absorption of a small sphere of it in water has no strong, clear peak between 0.5 and 5 eV, but rises to 62 μm² per μm³ by 5 eV. The sphere's plasmon needs ε₁ near −3.5 and a small ε₂.", "From 3.22 eV to 3.62 eV, ε₁ is negative for one polarisation and positive for another, and that is the widest of several such stretches. But to count as hyperbolic it has to be larger in size than ε₂ in both, and no such range is 0.05 eV wide. Within that stretch it comes nearest at 3.40 eV, where ε is −2.0 + 12i across c and 0.58 + 12i along c."]}, "run_times": {"this_property": ["r²SCAN single point with independent-particle optics (10 atoms, 294 k-points, 147-point k-mesh for the optics, 152 bands, k·p interpolation between the k-points): 92 s on 4 vCPUs (AMD EPYC)."]}}